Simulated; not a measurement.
{"formula": "HfZr4", "space_group": "Imma", "property": "Bader charges", "method": {"name": "r²SCAN, with Bader's analysis of the density", "program": "our DFT code", "known_error": "In our tests on over 100 crystals, our DFT code's and VASP's mean charges of an element differed by 0.01 e in the median, and by about 0.3 e at most, in perchlorates, where our DFT code's match a calculation with all the electrons."}, "notes": ["Sites are numbered by element in the order of the structure's list, and are given only where an element's atoms differ by 0.05 e or more.", "A Bader charge is not an oxidation state: in a salt it's usually smaller, and in an alloy it also counts how the atoms share the space.", "Our own script averages the atoms' charges, and gives any maximum of the density on a bond between two like atoms of a non-metal or metalloid to those atoms.", "Electrons between the atoms, as in an electride, count as an atom's unless the density has a maximum there.", "The values leave out spin–orbit coupling."], "values": {"mean_charges_e": {"Hf": -0.16, "Zr": 0.04}, "charges_of_unlike_sites_e": {"Zr1": 0.32, "Zr2": 0.48, "Zr3": -0.32}, "mean_basin_volumes_Å3": {"Hf": 24.6, "Zr": 22.6}}, "structure": {"cell": {"a": 4.916, "b": 6.281, "c": 14.908}, "sites": [["Hf", "4e", 0, 0.25, 0.3956], ["Zr", "4a", 0, 0, 0], ["Zr", "4e", 0, 0.25, 0.6021], ["Zr", "8h", 0, 0.0005, 0.2026]], "relaxed_in": "r²SCAN", "starting_structure": "a calculated one from the Alexandria database"}, "ground_state": {"method": "r²SCAN", "program": "our DFT code", "energy_above_hull_meV_per_atom": 56, "magnetic_order": "none"}, "run_times": {"this_property": ["Our DFT code, r²SCAN single point with Bader charges (10 atoms, 384 k-points): 57 s on 4 vCPUs (AMD EPYC)."]}}